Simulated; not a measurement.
{"formula": "GaSe2", "space_group": "P-1", "property": "effective masses", "method": {"name": "r²SCAN+rVV10 without spin–orbit coupling or phonons, as the bare bands' conductivity masses, averaged over each edge's carriers at 300 K", "program": "The DFT code and BoltzTraP2 26.3.1"}, "notes": ["A carrier's mass is the harmonic mean over directions.", "The distance to the next band is the least at one k-point, among the states within 0.1 eV of the edge.", "Coordinates of k are in the reciprocal axes of the conventional cell."], "caution": "Some of these results are doubtful; see the notes after them.", "structure": {"cell": {"a": 3.841, "b": 6.063, "c": 6.974, "alpha": 71.7, "beta": 86.9, "gamma": 84.01}, "sites": [["Ga", "2i", 0.2142, 0.1359, 0.1177], ["Se", "2i", 0.0925, 0.1928, 0.4316], ["Se", "2i", 0.2927, 0.7246, 0.1118]], "relaxed_in": "r²SCAN+rVV10", "starting_structure": "a calculated one from the Alexandria database"}, "values": {"electron_mass_mₑ": 0.37, "electron_masses_by_direction_mₑ": {"at 2° from a": 0.17, "at 9° from the normal to the ab plane": 0.52, "at 10° from the normal to the ac plane": 3.5}, "electron_mass_within_layers_mₑ": 0.26, "electron_density_of_states_mass_mₑ": 0.68, "effective_density_of_conduction_states_at_300_K_per_cm3": 1.4e+19, "conduction_bottom_at": "Γ", "distance_to_the_next_conduction_band_eV": 0.36, "hole_mass_mₑ": 1.8, "hole_masses_by_direction_mₑ": {"at 6° from a": 0.84, "at 17° from the normal to the ab plane": 2.6, "at 20° from b": 6.9}, "hole_mass_within_layers_mₑ": 1.4, "hole_density_of_states_mass_mₑ": 4.2, "effective_density_of_valence_states_at_300_K_per_cm3": 2.2e+20, "valence_top_at": "near k = (0.1, −0.23, 0.02)", "distance_to_the_next_valence_band_eV": 1.0}, "ground_state": {"method": "r²SCAN+rVV10", "program": "dft", "energy_above_hull_meV_per_atom": 99, "magnetic_order": "none"}, "notes_on_the_results": {"notes": ["The gap of these bands, 0.84 eV, is well under HSE06's with spin–orbit coupling, 1.43, so a light band's mass is probably too light.", "The remaining notes are on the crystal's structure and ground state.", "At its size, the gap in r²SCAN+rVV10 is typically 20 to 40% too narrow, by our tests, and can be under half the real one."], "on_the_method": {"known_error": "These bands' gap is far from HSE06's, which our tests don't cover, and a light band's mass can then be off by a factor of two or more."}}, "run_times": {"this_property": ["r²SCAN+rVV10 single point with band energies, 5 runs (6 atoms, 140 k-points): from 9 s (bands at 182 k-points) to 11 s (bands at 320 k-points) on 16 vCPUs (AMD EPYC), summing to 48 s.", "r²SCAN+rVV10 single point with band energies (6 atoms, 140 k-points, bands at 1 k-point): 10 s on 4 vCPUs (AMD EPYC).", "BoltzTraP2, band interpolation and Boltzmann transport (6 atoms, 3 bands, 698 irreducible k-points): 11 s on 4 vCPUs (AMD EPYC).", "Together these used 14 vCPU-minutes."]}}